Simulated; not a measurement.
{"formula": "C18H18FNO", "space_group": "P-1", "property": "orbital make-up of the electronic states", "method": {"name": "r²SCAN+rVV10, with Löwdin's projections of the states", "program": "our DFT code", "known_error": "In our tests on 61 crystals, our DFT code and VASP agreed within 0.05 eV on a centre and 1 point on a share nine times in ten, but another choice of orbitals often changes a share by 10 to 60% of itself, and typically moves a centre by 0.1 eV, or by 0.3 for an early metal's d and 0.7 for a metal's p."}, "notes": ["Our DFT code projects the states on free atoms' orbitals, made orthogonal by Löwdin's method, and our own script averages over energy, so counts and shares are approximate.", "A shell's centre is the mean energy of the middle 80% of its filled states, over all its element's atoms, and its marks are the means around their 10% and 90% points. Its count includes its share of the bonds, so a formally empty shell has one too.", "What a shell has below the lowest energy that is counted, as in the 2s bands of N, O and F, is left out, so its count can be short.", "Energies are from the valence-band top, and states are counted down to −12 eV. A shell may have gaps between its marks, so its centre is a mean and needn't be a level. Weight in a distant band can pull a mark far out, and the centre too.", "The shares of the highest filled and the lowest empty state are means over any states that are degenerate with them. Those within 0.3 eV can differ, since a flatter band nearby can outweigh that state.", "The rest of the states lies in shells that aren't named, such as most elements' outer s, or in no orbital, as between the atoms.", "The remaining notes are on the crystal's structure and ground state.", "In a crystal of molecules, the gap in r²SCAN+rVV10 was typically 35 to 45% narrower than by G₀W₀ in our tests."], "structure": {"cell": {"a": 8.147, "b": 9.438, "c": 9.668, "alpha": 67.29, "beta": 80.05, "gamma": 79.12}, "sites": [["C", "2i", 0.0034, 0.0825, 0.1397], ["C", "2i", 0.0692, 0.2091, 0.0267], ["C", "2i", 0.1117, 0.9631, 0.2333], ["C", "2i", 0.1186, 0.1916, 0.6501], ["C", "2i", 0.1396, 0.326, 0.3645], ["C", "2i", 0.1755, 0.3153, 0.5045], ["C", "2i", 0.182, 0.9303, 0.845], ["C", "2i", 0.2009, 0.4385, 0.2325], ["C", "2i", 0.2408, 0.039, 0.6865], ["C", "2i", 0.24, 0.2147, 0.0065], ["C", "2i", 0.2557, 0.96, 0.573], ["C", "2i", 0.2734, 0.4192, 0.5097], ["C", "2i", 0.2847, 0.9731, 0.2085], ["C", "2i", 0.293, 0.7047, 0.7858], ["C", "2i", 0.3007, 0.5403, 0.238], ["C", "2i", 0.3375, 0.5291, 0.3775], ["C", "2i", 0.3501, 0.099, 0.0956], ["C", "2i", 0.3619, 0.8014, 0.6282], ["H", "2i", -0.0139, 0.3013, 0.9544], ["H", "2i", 0.0641, 0.2456, 0.3589], ["H", "2i", 0.118, 0.2344, 0.7412], ["H", "2i", 0.1327, 0.7431, 0.3848], ["H", "2i", 0.1303, 0.946, 0.5577], ["H", "2i", 0.1724, 0.4453, 0.1244], ["H", "2i", 0.168, 0.677, 0.7851], ["H", "2i", 0.2008, 0.9777, 0.9273], ["H", "2i", 0.2985, 0.4134, 0.6186], ["H", "2i", 0.31, 0.0329, 0.4626], ["H", "2i", 0.3477, 0.6275, 0.1347], ["H", "2i", 0.3649, 0.066, 0.6897], ["H", "2i", 0.3685, 0.881, 0.2804], ["H", "2i", 0.3635, 0.7393, 0.5528], ["H", "2i", 0.375, 0.5963, 0.8323], ["H", "2i", 0.4167, 0.6066, 0.3833], ["H", "2i", 0.4829, 0.1095, 0.0778], ["H", "2i", 0.4926, 0.8134, 0.6298], ["O", "2i", 0.2833, 0.783, 0.8879], ["N", "2i", 0.0486, 0.8404, 0.3524], ["F", "2i", 0.3027, 0.3382, 0.8942]], "relaxed_in": "r²SCAN+rVV10", "starting_structure": "a measured one from the Crystallography Open Database"}, "values": {"filled_shells": {"C 2p": {"electrons_per_atom": 2.8, "centre_eV": -5.31, "lower_mark_eV": -9.6, "upper_mark_eV": -1.7}, "H 1s": {"electrons_per_atom": 0.7, "centre_eV": -5.94, "lower_mark_eV": -10.0, "upper_mark_eV": -3.0}, "O 2p": {"electrons_per_atom": 4.4, "centre_eV": -4.09, "lower_mark_eV": -8.5, "upper_mark_eV": -1.2}, "N 2p": {"electrons_per_atom": 3.8, "centre_eV": -5.31, "lower_mark_eV": -9.9, "upper_mark_eV": -0.1}, "F 2p": {"electrons_per_atom": 5.2, "centre_eV": -6.47, "lower_mark_eV": -9.6, "upper_mark_eV": -3.8}}, "shares_within_0.3_eV_of_the_valence_band_top_percent": {"C 2p": 54, "N 2p": 35, "H 1s": 4, "F 2p": 4, "the rest": 3}, "shares_within_0.3_eV_of_the_conduction_band_bottom_percent": {"C 2p": 88, "H 1s": 3, "the rest": 9}, "shares_of_the_highest_filled_state_percent": {"C 2p": 54, "N 2p": 35, "H 1s": 4, "F 2p": 3, "O 2p": 1, "the rest": 3}, "shares_of_the_lowest_empty_state_percent": {"C 2p": 86, "H 1s": 4, "O 2p": 1, "the rest": 9}}, "ground_state": {"method": "r²SCAN+rVV10", "program": "our DFT code", "energy_above_hull_meV_per_atom": 190, "magnetic_order": "none"}, "notes_on_the_results": {"notes": ["The remaining notes are on the crystal's structure and ground state.", "Its volume ends 7% smaller than in the measured structure from which it began. The calculation leaves out thermal and zero-point expansion."]}, "run_times": {"this_property": ["Our DFT code, r²SCAN+rVV10 single point with density of states (78 atoms, 36 k-points, 7×7×7 k-mesh for the density of states): 5.5 min on 16 vCPUs (Intel Xeon)."]}}